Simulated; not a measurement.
{"step": "Si2H6* → SiH3SiH2* + H*", "covered_by": "PF3*, 5 in the cell, or 4.0 a nm²", "face": "tetragonal MoSi₂(112)", "about": "Part of a network of reactions for the thermal atomic layer deposition of MoSi2 on itself. The slab was cut from the crystal at rev-vdW-DF2's lattice (a = 3.215, c = 7.867 Å), and is 8.3 Å thick, with its lowest 57% of atoms held and Si outermost. In rev-vdW-DF2 it had the lowest surface energy of 19 endings of 9 low-index faces that aren't polar, each in its smallest cell, at chemical potentials midway between those of the film's equilibria with its two neighbouring solids. In rev-vdW-DF2's tests of this slab with Cl, CO and an adatom, a finer k-mesh than the energies' moved an energy of adsorption by up to 0.02 eV (1.8%), a wider cell (where the site was the same) by 0.03 eV (2.3%), and more held layers by 0.09 eV (7.4%), where the percentages are of those energies' mean size. Its outer atoms shift off their symmetric places, in patterns that lie within 0.02 eV a cell of one another. The film is taken to be this form of the crystal, though it may grow in another, or be amorphous.", "method": "Plane-wave PAW DFT in our DFT code. rev-vdW-DF2 made the structures and vibrations, from starts that learned potentials proposed, and r²SCAN+rVV10, optB88-vdW and RPBE are single points on those structures. optB88-vdW is close kin to rev-vdW-DF2, so their agreement shows little. RPBE has no dispersion, so it binds large fragments too weakly, to the slab and to each other. A star marks what is adsorbed. Energies are electronic, with no zero-point energy unless they say so. PET-MAD ran with D3 dispersion. The slab is Mo24Si60, with its lowest 48 atoms held, in a cell of 1.24 nm² by 27.5 Å, with a dipole correction. Its k-mesh is 2×2 shifted for structures and 3×3 for energies, which are extrapolated from a Gaussian smearing of 0.2 eV. Each energy had a search for lower electronic states. rev-vdW-DF2's also tested for a magnet, and the other methods have spin only where it found one. In a bond or a structure the slab's atoms are marked (s) and the layer's (l), and z is from the slab's highest atom under the layer alone. Atoms count as bonded within 1.22 times the sum of their covalent radii plus 0.1 Å, and hollows of different stacking aren't told apart. Wavenumbers are with the slab held still, so by the reduced mass the stretch of a bond to one of its atoms is too low, by up to about half where that atom is much the lighter. The layer is held still too, so the stretch of a heavy atom's bond to one of its light atoms can be several times too low. The layer's copies are spectators, and whatever the equation names is added to them. Every structure has that same count, which stay whole on the slab but are arranged anew, and its energy is taken against the layer alone, as its own search arranged it, which needn't be the lowest way. What is added can squeeze the spectators into the rest of a small cell, which can cost more than on a wide face at this coverage. Only a metal atom that is added, bare or in a complex, may bond to spectators, and not if one of its ligands is their like. Any other bond to one counts as another species, and so as another step. Whether such a layer would form, or last at a process's temperature, isn't tested here. Each reactant and product is at its lowest found, in a cell of its own with the whole layer. But Si2H6* was sought by landing the free molecule, so a lower form may lie behind a barrier. A path may pass through such a form, and the values still count from the given one.", "the_layer_alone_in_rev-vdW-DF2": {"copies_by_their_bonds": {"P to 1 Si": 3, "P to 1 Mo and 1 Si": 2}}, "search": "The learned potential PET-MAD began 18 scans and 40 guesses with the bonds half made, tried tops in 112 further arrangements of the spectators, and refined the lowest. DFT tried 2 of its lowest paths, and a lower one may exist. Moves between sites, of the spectators too, are taken to be faster than the step.", "known_errors": ["Against 15 barriers of small molecules on Ru, Rh, Ir and NiAl, derived from measurements (three are those of functionals that match molecular beams, one of them RPBE), the mean absolute error was 0.41 eV (46% of the mean size) in rev-vdW-DF2, 0.50 (55%) in r²SCAN+rVV10, 0.35 (39%) in optB88-vdW and 0.16 (18%) in RPBE. On average rev-vdW-DF2 put the 7 from the gas 0.56 eV (77%) too low, the 5 splittings on the surface 0.29 eV (31%) too low and the 3 recombinations 0.28 eV (22%) too high. In rev-vdW-DF2, 29 differences between them of over 0.2 eV (0.87 on average) were 58% off, and 86% had the right sign. So rev-vdW-DF2 missed our pass mark (0.2 eV and 25%, with differences under 50% off and 85% right in sign). RPBE met it. Trends between faces are barely tested. No measured case had a halogen, a precursor or a large ligand, or was on Mo or a silicide.", "That check is of clean faces. Among spectators only two values were checked, water's binding among O on Ru and CO's barrier to burning among O on Rh (with 0.44 of a layer, against the measured 0.5), and the mean absolute error was 0.18 eV (20% of the mean size) in rev-vdW-DF2, 0.33 (37%) in r²SCAN+rVV10, 0.18 (21%) in optB88-vdW and 0.27 (30%) in RPBE. These are too few for a pass.", "A lower arrangement may exist. A fragment that is no step's reactant has seldom had such a start.", "Of 161 random states and tops on covered faces, a search twice as long from another seed found one lower by over 0.1 eV for 29 (18%), by 1.12 eV at most, and only a higher one for 25. It found one for 1 of the 2 that had none.", "In 14 random cases with no spin in the narrower cells, VASP's r²SCAN+rVV10 gave the saddles' heights over their two ends within 0.008 eV of this program's on average (1.0% of their mean size), and 0.04 eV at worst."], "outcome": "The top is a saddle that was converged on DFT's forces, with a negative curvature along its mode. DFT relaxations from its two sides gave the structures before and after it. Those could stop at 0.05 eV/Å, so either may be a shelf and no true minimum.", "top_above_the_reactants_eV": {"covered": {"r²SCAN+rVV10": 0.45, "optB88-vdW": 0.55, "RPBE": 0.66}, "clean": {"rev-vdW-DF2": 0.42, "r²SCAN+rVV10": 0.43, "optB88-vdW": 0.5, "RPBE": 0.47}}, "top_above_the_free_molecule_eV": {"covered": {"r²SCAN+rVV10": -0.08, "optB88-vdW": -0.08, "RPBE": 0.9, "signs": "differ, but only by RPBE's"}, "clean": {"rev-vdW-DF2": 0.03, "r²SCAN+rVV10": 0.05, "optB88-vdW": 0.03, "RPBE": 0.68}}, "top_above_the_products_eV": {"covered": {"r²SCAN+rVV10": 1.81, "optB88-vdW": 1.64, "RPBE": 1.64}, "clean": {"rev-vdW-DF2": 1.57, "r²SCAN+rVV10": 1.76, "optB88-vdW": 1.64, "RPBE": 1.64}}, "reaction_energy_eV": {"covered": {"r²SCAN+rVV10": -1.37, "optB88-vdW": -1.09, "RPBE": -0.98, "signs": "agree"}, "clean": {"rev-vdW-DF2": -1.16, "r²SCAN+rVV10": -1.33, "optB88-vdW": -1.14, "RPBE": -1.17}}, "rise_of_the_top_from_the_clean_face_eV": {"r²SCAN+rVV10": -0.13, "optB88-vdW": -0.11, "RPBE": 0.22, "signs": "differ, but only by RPBE's"}, "rates": {"about": "By transition-state theory, at kT/h over the highest in free energy of the top and the two sides, with no tunnelling, diffusion or count of equivalent paths. Where two fragments meet, a constant is per site, and is to be multiplied by both coverages. The adsorbate's atoms vibrate harmonically on a rigid slab, with imaginary modes and those under 50 cm⁻¹ raised to that, which understates the entropy of what is loosely bound. They leave out the layer's own vibrations and the entropy of its arrangements.", "°C": [200, 300, 400], "forward": {"rev-vdW-DF2_zero_point_change_to_the_top_eV": -0.04, "rev-vdW-DF2_prefactor_over_the_top_at_300_°C_per_s": "6.4e+11", "log10_rate_constant_per_s": {"rev-vdW-DF2": [6.9, 7.7, 8.3], "r²SCAN+rVV10": [7.4, 8.2, 8.7], "optB88-vdW": [6.3, 7.3, 7.9], "RPBE": [5.2, 6.3, 7.1], "range": [2.2, 1.9, 1.6], "range_without_RPBE": [1.1, 0.9, 0.8]}}, "backward": {"rev-vdW-DF2_zero_point_change_to_the_top_eV": -0.06, "rev-vdW-DF2_prefactor_over_the_top_at_300_°C_per_s": "7.6e+12", "log10_rate_constant_per_s": {"rev-vdW-DF2": [-3.7, -0.8, 1.3], "r²SCAN+rVV10": [-5.8, -2.5, -0.2], "optB88-vdW": [-4.0, -1.0, 1.1], "RPBE": [-4.0, -1.0, 1.1], "range": [2.1, 1.7, 1.5], "range_without_RPBE": [2.1, 1.7, 1.5]}}, "from_the_gas": {"about": "Of an ideal gas that is trapped at every collision, and then either leaves or takes this step, on 15 sites a nm². It assumes a free way to where the path begins, which may be a ready hole in the layer, so the real chance may be orders of magnitude lower.", "collisions_per_site_and_s_at_10_Pa": [10000.0, 9300.0, 8600.0], "log10_chance_per_collision_if_the_way_in_is_free": {"rev-vdW-DF2": [-3.8, -3.7, -3.6], "r²SCAN+rVV10": [-3.0, -3.1, -3.1], "optB88-vdW": [-3.1, -3.1, -3.1], "RPBE": [-13.4, -11.7, -10.4], "range": [10.4, 8.6, 7.3], "range_without_RPBE": [0.8, 0.6, 0.5]}}}, "in_rev-vdW-DF2": {"apart": {"Si2H6*": "no bond to the slab", "H*": "H to 1 Si", "SiH3SiH2*": "Si to 1 Si"}, "along_the_path": {"before": {"eV_against_the_top_on_the_structures_mesh": -0.24, "parting_Si5–H6_Å": 1.5, "bonded": "it lies clear of the slab"}, "top": {"eV_against_the_top_on_the_structures_mesh": 0.0, "parting_Si5–H6_Å": 1.66, "bonded": "Si to 1 Si; H to 1 Si"}, "after": {"eV_against_the_top_on_the_structures_mesh": -1.12, "parting_Si5–H6_Å": 3.11, "bonded": "Si to 1 Si; H to 1 Si"}}, "at_the_top": {"bonds_to_the_slab_Å": {"Si5–Si(s)": [2.91], "H6–Si(s)": [1.77]}, "own_bonds_Å": {"Si1–H2": 1.49, "Si1–H3": 1.49, "Si1–H4": 1.49, "Si1–Si5": 2.35, "Si5–H6": 1.66, "Si5–H7": 1.5, "Si5–H8": 1.51}, "bader_charge_e": -0.12, "bader_charges_e": {"Si1": 2.03, "H2": -0.64, "H3": -0.62, "H4": -0.63, "Si5": 1.57, "H6": -0.59, "H7": -0.62, "H8": -0.62}, "work_function_eV": {"the_layer_alone": 4.82, "with_it": 4.77}, "wavenumbers_cm-1": "137i 73 78 91 111 147 326 409 434 477 573 589 716 838 897 912 921 962 1273 2018 2051 2148 2170 2214", "to_the_nearest_spectators_Å": ["H6–F(l) 2.83", "H7–P(l) 2.93", "Si5–F(l) 3.27"], "structure_Å": "Si1 0.00 0.00 3.93; H2 -0.61 -0.10 5.29; H3 1.36 0.60 4.05; H4 0.11 -1.36 3.35; Si5 -1.30 1.44 2.60; H6 -2.54 0.97 1.60; H7 -0.57 2.65 2.09; H8 -2.34 2.03 3.52; Si(s) -0.18 0.66 0.03; Si(s) -2.89 1.10 -0.13; F(l) -5.32 1.24 2.07; P(l) 1.90 4.23 2.20; F(l) -2.22 4.52 1.99"}}, "notes": ["The two faces' tops are bound in unlike ways, so their difference includes a change of path.", "In RPBE the reactant lies above the free molecule at this structure, so barriers and rates from that state mean little there."], "doubts": ["Some of these results are doubtful; see the notes after them."], "notes_on_the_results": {"doubts": ["Si2H6*, with the layer, moves an atom of the slab by about 1.23 Å, so it doesn't simply lie on the face as that was cut.", "In rev-vdW-DF2 1 of 5 starts of Si2H6* didn't stay as they were. The lowest of those bonded to a spectator, or changed or pushed off one, 0.62 eV above the given state.", "H*, with the layer, moves an atom of the slab by about 0.87 Å, so it doesn't simply lie on the face as that was cut.", "In rev-vdW-DF2 1 of 3 starts of H* didn't stay as they were. The lowest of those moved an atom of the surface by 2.1 Å, 0.18 eV below the given state, which may be short-lived.", "SiH3SiH2*, with the layer, moves an atom of the slab by about 1.3 Å, so it doesn't simply lie on the face as that was cut.", "In rev-vdW-DF2 1 of 4 starts of SiH3SiH2* didn't stay as they were. The lowest of those bonded to a spectator, or changed or pushed off one, 0.36 eV above the given state.", "The top, with the layer, moves an atom of the slab by about 1.25 Å, so it doesn't simply lie on the face as that was cut."]}, "run_times": ["a search for a fragment's layers with the learned potential PET-MAD (112 atoms): 2,084 s on 16 vCPUs (AMD EPYC).", "anneals by molecular dynamics, and relaxations with a learned potential, and not DFT (104 atoms): 115 s on one shared H100.", "relaxations with a learned potential, and not DFT (104 atoms): 2 s on one shared H100.", "rev-vdW-DF2 relaxation of a slab in our DFT code, 5 runs (104 atoms): 227 to 426 s each on 16 vCPUs (AMD EPYC, Intel Xeon).", "rev-vdW-DF2 single point on a slab in our DFT code, with a search for lower electronic states, 6 runs (104 to 112 atoms): 44 to 736 s each on 16 vCPUs (AMD EPYC, Intel Xeon).", "a search for a fragment's poses with the learned potential PET-MAD (92 atoms): 175 s on 16 vCPUs (AMD EPYC).", "a search for a step's saddles with the learned potential PET-MAD, 2 runs (92 to 112 atoms): 1,143 to 1,881 s each on 16 vCPUs (AMD EPYC).", "a search for a fragment's poses among spectators with the learned potential PET-MAD (112 atoms): 632 s on 16 vCPUs (AMD EPYC).", "rev-vdW-DF2 search for a saddle and its ends in our DFT code, with the learned potential PET-MAD choosing the steps, 2 runs (112 atoms): 2,234 to 2,645 s each on 16 vCPUs (AMD EPYC).", "r²SCAN+rVV10 single point on a slab in our DFT code, with a search for lower electronic states, 3 runs (104 to 112 atoms): 151 to 345 s each on 16 vCPUs (AMD EPYC, Intel Xeon).", "optB88-vdW single point on a slab in our DFT code, with a search for lower electronic states, 3 runs (104 to 112 atoms): 48 to 126 s each on 16 vCPUs (AMD EPYC, Intel Xeon).", "RPBE single point on a slab in our DFT code, with a search for lower electronic states, 3 runs (104 to 112 atoms): 38 to 65 s each on 16 vCPUs (AMD EPYC, Intel Xeon).", "rev-vdW-DF2 relaxation of a held top in our DFT code, with the learned potential PET-MAD choosing the steps (112 atoms): 110 s on 16 vCPUs (AMD EPYC).", "rev-vdW-DF2 force constants of an adsorbate by finite differences in our DFT code, 2 runs (112 atoms): 270 to 482 s each on 16 vCPUs (AMD EPYC)."]}